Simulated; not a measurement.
{"material": "amorphous SiO₂/largely crystalline HfO₂ with an oxide layer of 50% Tb and 50% Tm", "family": "dipole layers between amorphous silica and largely crystalline hafnia", "design": {"dopant": "Tb", "codopant": "Tm", "share": 50}, "added_cations_1e14_per_cm2": {"Tb": 3.63, "Tm": 3.63}, "method": "Learned potentials made this structure. NEP89 quenched the two films, and PET-MAD relaxed them, and then, with every mass set to 25 u, melted the middle of the stack at 5000 K, held it at 3200 K for 4.5 ps, cooled it to 1400 K in 9 ps and then to 100 K, and relaxed it. r²SCAN in our DFT code at 500 eV (PAW, Γ point, dipole correction) then relaxed it for up to 12 steps, towards 0.12 eV/Å. Atoms tagged 0 stayed where the potentials put them, and those tagged 2 moved as one body. The undoped stacks' and crystalline oxides' values were calculated beforehand in our DFT code, with the same PAW files. A threshold shift is the vacuum step of a blank, which is the same stack with a layer of HfO₂, less this stack's. The learned potential is poor for open 4f shells, so it melted Y in place of Tb, and only the DFT relaxation tells the two apart. There Tb is trivalent, with its 4f electrons held in the core, so their levels are left out of the gap. The learned potential is poor for open 4f shells, so it melted Lu in place of Tm, and only the DFT relaxation tells the two apart. There Tm is trivalent, with its 4f electrons held in the core, so their levels are left out of the gap.", "check_against_measurements": "This method missed its check: for six elements, differences between mean shifts were 0.32 V off, where 0.25 was allowed and predicting no change gives 0.44. That supports a large change's direction, and not its size. The other quantities are unchecked. No measured shift was compared for Tb. No measured shift was compared for Tm.", "limits": "There is no silicon channel, gate metal or fixed charge, and the layer was put at the interface by hand. The potentials have no explicit long-range electrostatics. PET-MAD's energies favour large dipoles more than r²SCAN's do, so it probably exaggerates differences between layers. The slab's free faces can set its gap. The melt's height is fixed by an assumed volume for each oxide, which the added thickness mostly repeats.", "note": "This is one small glass. Its step scatters from glass to glass by 0.6 to 1.2 V, depending on the layer, so only the mean of many is a prediction. A state's shares are as our DFT code divides it among the atoms, and another division would give other shares.", "caution": "Some of these results are doubtful; see the notes after them.", "zero_of_the_shifts": "The blank only adds HfO₂ to HfO₂, which should shift nothing, yet its vacuum step lies 0.26 ± 0.05 V from that of the stack with no layer, for an unknown cause. So the zero of these shifts is unsure by about that much, and those from the blank were mostly more negative than the measured ones.", "threshold_shift_of_all_cells_V": {"mean": -0.295, "standard_error": 0.077, "cells": 128, "mean_from_the_stack_with_no_layer": -0.03}, "r2SCAN": {"vacuum_step_hafnia_less_silica_eV": -1.579, "slab_gap_eV": 4.086, "highest_filled_state_shares": {"O": 0.96, "Si": 0.03, "Hf": 0.0, "Tm": 0.0, "Tb": 0.0}, "lowest_empty_state_shares": {"O": 0.41, "Si": 0.0, "Hf": 0.58, "Tm": 0.0, "Tb": 0.01}, "threshold_shift_V": -0.048, "largest_force_left_eV_per_angstrom": 0.088, "dopants": {"Tb": {"effective_coordination_number": 5.38, "oxygen_bond_angstrom": 2.293, "share_of_its_oxygens_on_Si": 0.57, "share_of_its_oxygens_on_Hf": 0.52}, "Tm": {"effective_coordination_number": 5.14, "oxygen_bond_angstrom": 2.212, "share_of_its_oxygens_on_Si": 0.63, "share_of_its_oxygens_on_Hf": 0.47}}, "Si_O_Si_bridges": 37, "oxygens_on_one_Si": 22, "O_O_bonds": 0}, "structure_from_the_learned_potentials": {"cell_angstrom": [10.5, 10.5, 29.0], "elements": "O O O Si O Si Si Si O O O O O O Si O Si Si O O O O O O Si O Si O O Si Si Si O Si O O O Si Si O O O O O O O O Si O O O Si O Si O O O O O O Si O Si O Si O Si O Si O Si O O O O O O O Hf O O O O O O Hf Hf Hf O Hf O Hf O O Hf O O O O O O O O O O Hf O O Hf O O O O Hf O Hf Hf O O O O Hf O Hf O O Hf O O O Hf Hf O O Hf Hf Hf Hf O Hf Hf O O Hf Tm Tb O Tm O O O O Tb O Tm O Tb O O O Tb Tm O O", "tags": "10100011111111100111100011000101010111110011101110101110000000100111000011211211212212221111122212121121122211221111222221211221111121222221222111111111111111111111", "positions_angstrom": [[8.034, 7.775, 12.586], [4.009, 0.845, 5.74], [1.561, 2.076, 11.988], [4.506, 9.771, 5.855], [3.148, 3.468, 6.208], [2.521, 4.906, 6.804], [5.132, 6.351, 9.922], [9.299, 2.947, 9.208], [4.88, 8.923, 15.267], [1.219, 7.89, 9.842], [0.325, 2.595, 9.651], [10.234, 9.089, 12.668], [3.612, 6.776, 10.339], [6.134, 6.328, 13.908], [0.153, 1.874, 15.583], [4.399, 2.02, 8.1], [7.486, 9.611, 6.047], [4.034, 3.741, 8.925], [9.841, 1.577, 16.945], [5.118, 9.2, 12.501], [8.108, 10.369, 11.974], [7.993, 0.663, 5.906], [10.472, 0.589, 6.29], [8.596, 8.468, 5.632], [4.639, 9.99, 11.117], [7.972, 5.194, 12.266], [9.773, 7.464, 6.188], [3.448, 8.718, 5.144], [9.188, 4.302, 8.318], [4.782, 9.915, 13.961], [3.411, 1.947, 6.803], [8.077, 3.597, 11.999], [0.634, 7.739, 5.299], [1.474, 3.108, 10.666], [2.069, 1.305, 7.461], [5.734, 0.736, 13.974], [2.015, 7.47, 12.342], [8.856, 8.985, 11.762], [2.496, 7.828, 10.823], [8.309, 3.2, 10.437], [2.666, 6.396, 6.096], [0.243, 10.16, 8.686], [9.224, 8.588, 10.216], [5.208, 4.691, 9.61], [1.084, 4.52, 11.307], [9.349, 5.873, 6.116], [5.632, 9.7, 9.857], [1.677, 7.126, 13.876], [3.099, 9.35, 10.882], [8.902, 1.745, 8.184], [4.453, 1.049, 11.33], [9.834, 4.478, 6.829], [6.04, 6.569, 11.235], [5.942, 2.555, 16.275], [2.949, 3.186, 9.969], [1.863, 9.152, 6.984], [10.144, 7.732, 7.765], [6.03, 9.548, 5.274], [9.42, 3.087, 6.024], [0.948, 4.583, 6.978], [9.185, 1.55, 6.584], [3.348, 5.159, 8.162], [7.01, 6.475, 12.52], [7.209, 9.273, 7.61], [2.166, 7.961, 5.87], [4.673, 1.552, 16.364], [10.439, 8.594, 9.124], [9.26, 2.981, 12.908], [1.078, 0.036, 7.346], [4.611, 9.432, 7.453], [5.838, 8.989, 8.408], [5.655, 7.423, 8.796], [6.773, 9.452, 17.822], [3.634, 4.201, 16.575], [1.808, 4.375, 23.803], [2.998, 1.266, 18.714], [8.303, 4.103, 19.74], [4.247, 0.866, 23.853], [2.154, 9.88, 19.579], [8.166, 1.619, 18.756], [1.843, 2.628, 21.847], [6.096, 7.702, 20.268], [1.807, 0.875, 23.8], [7.06, 7.869, 23.804], [0.842, 0.923, 20.174], [5.685, 4.369, 22.33], [0.436, 4.371, 22.328], [8.353, 6.118, 23.428], [0.523, 4.136, 20.131], [6.735, 2.751, 19.675], [8.935, 7.256, 19.255], [8.142, 0.245, 17.006], [3.333, 3.941, 13.595], [4.25, 4.368, 23.854], [5.684, 0.867, 22.331], [9.498, 0.87, 23.856], [4.89, 6.425, 16.304], [1.845, 9.619, 21.846], [0.952, 8.061, 20.019], [9.5, 4.37, 23.854], [2.986, 6.587, 14.651], [9.083, 4.358, 17.248], [9.816, 2.622, 22.038], [5.77, 3.605, 15.052], [5.964, 3.276, 17.782], [8.351, 9.617, 23.429], [9.821, 9.623, 22.04], [4.568, 2.617, 22.04], [10.389, 8.049, 18.219], [1.752, 1.56, 15.571], [7.095, 6.12, 21.845], [9.819, 6.12, 22.034], [0.095, 3.485, 15.22], [2.946, 2.32, 16.94], [6.553, 6.22, 18.019], [9.682, 3.08, 18.549], [8.35, 2.62, 23.431], [4.57, 9.616, 22.038], [7.096, 9.614, 21.847], [7.059, 4.372, 23.801], [1.809, 7.868, 23.797], [5.875, 9.529, 19.584], [1.846, 6.116, 21.842], [4.51, 5.156, 14.742], [1.19, 3.039, 17.975], [4.57, 6.117, 22.038], [0.434, 0.873, 22.33], [5.807, 0.976, 20.202], [3.284, 4.2, 19.386], [5.798, 4.55, 20.112], [10.045, 5.429, 15.966], [2.046, 2.68, 19.812], [9.501, 7.868, 23.85], [4.005, 9.309, 19.233], [0.436, 7.869, 22.326], [5.688, 7.867, 22.331], [3.1, 6.117, 23.426], [3.1, 2.619, 23.429], [4.25, 7.867, 23.854], [7.454, 6.065, 19.758], [3.101, 9.616, 23.428], [7.093, 2.618, 21.848], [7.056, 0.868, 23.801], [4.73, 5.207, 18.095], [6.637, 7.671, 16.088], [1.851, 5.917, 19.577], [1.289, 8.43, 14.794], [9.565, 8.729, 14.768], [3.396, 6.682, 18.338], [7.333, 1.783, 15.971], [0.546, 5.95, 14.101], [6.712, 2.839, 12.485], [1.372, 0.122, 13.004], [10.12, 0.784, 14.461], [4.701, 2.283, 12.932], [7.761, 9.706, 15.231], [7.874, 1.183, 13.632], [3.295, 0.061, 13.817], [9.592, 9.335, 16.974], [1.656, 9.165, 17.805], [3.151, 7.984, 16.475], [1.069, 3.909, 13.261], [8.735, 6.897, 15.642], [0.663, 6.409, 17.356]]}, "structure_after_r2SCAN": {"cell_angstrom": [10.5, 10.5, 29.0], "elements": "O O O Si O Si Si Si O O O O O O Si O Si Si O O O O O O Si O Si O O Si Si Si O Si O O O Si Si O O O O O O O O Si O O O Si O Si O O O O O O Si O Si O Si O Si O Si O Si O O O O O O O Hf O O O O O O Hf Hf Hf O Hf O Hf O O Hf O O O O O O O O O O Hf O O Hf O O O O Hf O Hf Hf O O O O Hf O Hf O O Hf O O O Hf Hf O O Hf Hf Hf Hf O Hf Hf O O Hf Tm Tb O Tm O O O O Tb O Tm O Tb O O O Tb Tm O O", "tags": "10100011111111100111100011000101010111110011101110101110000000100111000011211211212212221111122212121121122211221111222221211221111121222221222111111111111111111111", "positions_angstrom": [[8.205, 7.793, 12.544], [4.009, 0.845, 5.74], [1.692, 2.055, 11.912], [4.506, 9.771, 5.855], [3.148, 3.468, 6.208], [2.521, 4.906, 6.804], [5.224, 6.32, 9.913], [9.361, 2.94, 9.18], [5.251, 8.957, 15.263], [1.346, 7.904, 9.758], [0.404, 2.616, 9.578], [10.363, 9.2, 12.551], [3.727, 6.752, 10.406], [6.331, 6.313, 13.774], [0.364, 1.956, 15.451], [4.399, 2.02, 8.1], [7.486, 9.611, 6.047], [4.071, 3.738, 8.885], [10.217, 1.626, 16.893], [5.267, 9.189, 12.487], [8.157, 10.363, 11.859], [7.993, 0.663, 5.906], [10.472, 0.589, 6.29], [8.596, 8.468, 5.632], [4.721, 9.979, 11.141], [8.235, 5.219, 12.215], [9.773, 7.464, 6.188], [3.448, 8.718, 5.144], [9.188, 4.302, 8.318], [4.989, 9.914, 13.957], [3.411, 1.947, 6.803], [8.296, 3.618, 11.97], [0.634, 7.739, 5.299], [1.539, 3.102, 10.623], [2.069, 1.305, 7.461], [5.869, 0.781, 13.901], [2.041, 7.468, 12.282], [8.966, 9.015, 11.692], [2.58, 7.81, 10.792], [8.403, 3.185, 10.418], [2.666, 6.396, 6.096], [0.243, 10.16, 8.686], [9.307, 8.525, 10.18], [5.264, 4.674, 9.554], [1.165, 4.499, 11.302], [9.349, 5.873, 6.116], [5.661, 9.723, 9.845], [1.892, 7.124, 13.838], [3.17, 9.341, 10.935], [8.902, 1.745, 8.184], [4.462, 1.019, 11.416], [9.834, 4.478, 6.829], [6.249, 6.51, 11.14], [6.231, 2.646, 16.169], [3.015, 3.192, 9.949], [1.863, 9.152, 6.984], [10.144, 7.732, 7.765], [6.03, 9.548, 5.274], [9.42, 3.087, 6.024], [0.948, 4.583, 6.978], [9.185, 1.55, 6.584], [3.348, 5.159, 8.162], [7.227, 6.47, 12.426], [7.209, 9.273, 7.61], [2.166, 7.961, 5.87], [4.954, 1.658, 16.296], [10.511, 8.579, 9.1], [9.465, 2.934, 12.828], [1.078, 0.036, 7.346], [4.611, 9.432, 7.453], [5.838, 8.989, 8.408], [5.655, 7.423, 8.796], [7.117, 9.56, 17.755], [3.911, 4.293, 16.495], [2.202, 4.514, 23.668], [3.296, 1.39, 18.541], [8.656, 4.206, 19.67], [4.641, 1.005, 23.718], [2.476, 10.022, 19.429], [8.5, 1.719, 18.662], [2.237, 2.767, 21.712], [6.459, 7.836, 20.14], [2.201, 1.014, 23.665], [7.454, 8.008, 23.669], [1.181, 1.083, 20.046], [6.079, 4.508, 22.195], [0.831, 4.51, 22.193], [8.747, 6.257, 23.293], [0.887, 4.236, 20.014], [7.084, 2.876, 19.541], [9.317, 7.319, 19.135], [8.463, 0.344, 16.91], [3.561, 4.019, 13.534], [4.644, 4.507, 23.719], [6.078, 1.006, 22.196], [9.892, 1.01, 23.721], [5.197, 6.476, 16.206], [2.239, 9.758, 21.711], [1.291, 8.211, 19.894], [9.895, 4.509, 23.718], [3.292, 6.713, 14.518], [9.413, 4.452, 17.256], [10.21, 2.762, 21.903], [6.009, 3.66, 14.93], [6.298, 3.403, 17.656], [8.745, 9.757, 23.294], [10.215, 9.762, 21.905], [4.962, 2.757, 21.905], [10.731, 8.166, 18.08], [1.993, 1.873, 15.263], [7.489, 6.259, 21.71], [10.213, 6.259, 21.9], [0.131, 3.549, 15.12], [3.197, 2.438, 16.744], [6.884, 6.351, 17.92], [10.046, 3.152, 18.506], [8.744, 2.759, 23.296], [4.964, 9.756, 21.903], [7.49, 9.753, 21.712], [7.454, 4.511, 23.666], [2.203, 8.008, 23.662], [6.188, 9.664, 19.485], [2.24, 6.256, 21.706], [4.772, 5.245, 14.646], [1.547, 3.195, 17.846], [4.964, 6.256, 21.903], [0.828, 1.012, 22.195], [6.152, 1.113, 20.081], [3.645, 4.351, 19.304], [6.156, 4.686, 19.986], [10.284, 5.499, 15.903], [2.434, 2.816, 19.673], [9.895, 8.007, 23.715], [4.324, 9.448, 19.108], [0.831, 8.008, 22.19], [6.082, 8.006, 22.196], [3.495, 6.256, 23.291], [3.494, 2.758, 23.294], [4.644, 8.006, 23.719], [7.819, 6.167, 19.637], [3.495, 9.755, 23.293], [7.487, 2.757, 21.713], [7.451, 1.007, 23.666], [5.057, 5.318, 18.0], [6.942, 7.766, 16.115], [2.152, 6.049, 19.421], [1.434, 8.395, 14.749], [9.771, 8.782, 14.64], [3.74, 6.817, 18.228], [7.625, 1.874, 15.878], [0.853, 5.89, 14.093], [6.915, 2.892, 12.448], [1.647, 0.077, 12.871], [10.351, 0.795, 14.406], [4.935, 2.401, 12.868], [8.007, 9.805, 15.159], [8.071, 1.174, 13.549], [3.422, -0.184, 13.991], [9.858, 9.392, 16.85], [1.962, 9.31, 17.667], [3.441, 8.088, 16.343], [1.304, 3.849, 13.247], [8.973, 6.941, 15.553], [0.978, 6.522, 17.227]]}, "notes_on_the_results": {"known_limit": "Where our DFT code holds a lanthanide's 4f shell in the core, it uses pslibrary's PAW files with an added f projector. That projector was set by agreement with VASP, so a repeat in VASP isn't wholly independent. "}, "run_times": ["melt and quench of 2 cells with the learned potential PET-MAD, 64 runs (164 atoms): 1,967 to 5,433 s each on 4 vCPUs (AMD EPYC, Intel Xeon).", "r²SCAN relaxation in our DFT code, 128 runs (164 atoms): 155 to 978 s each on 16 vCPUs (AMD EPYC, Intel Xeon).", "HSE06 single point in our DFT code, 4 runs (164 atoms): 608 to 1,750 s each on 16 vCPUs (AMD EPYC, Intel Xeon)."]}